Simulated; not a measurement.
{"formula": "LaAmN2", "space_group": "R-3m", "property": "band gap", "method": {"name": "HSE06, without phonons or spin–orbit coupling", "program": "dft", "known_error": "In our tests HSE06 left no gap in two magnets that are measured to have one of about 1 eV or more."}, "notes": ["The calculation keeps the crystal's symmetry, so it could miss a gap that needs orbitals or charges to order, or atoms to pair.", "The remaining notes are on the crystal's structure and ground state.", "Nearly all the compounds of Am from which the hull is built are copies of like elements' compounds, so a missing competing phase is likelier than usual.", "A partly filled 5f shell has several states in r²SCAN, and a calculation can end in one that is up to 0.1 eV per atom above the lowest, with another gap and another ranking of the magnetic orders. In our tests, r²SCAN's volumes for metals with moments on americium ran from 4 to 15% too large. In our tests against measurement, r²SCAN bound trivalent americium too weakly, by about 0.8 eV for each Am atom, and tetravalent by 0.4. So it can make americium divalent where it really isn't.", "The ground state's moments on americium are the spins alone, without the orbital moments that spin–orbit coupling brings. In trivalent americium, the usual kind, the orbital moment cancels the spin, so americium may really have no moment.", "DFT can miss strong correlation in the 5f bands of americium, so the real states at the Fermi level may be quite different.", "r²SCAN can give a metal moments that are too large, or that the real one lacks, and can choose the wrong order."], "caution": "The crystal's structure or ground state is in some doubt; see the notes after the results.", "structure": {"cell": {"a": 3.628, "c": 17.836}, "sites": [["La", "3a", 0, 0, 0], ["Am", "3b", 0, 0, 0.5], ["N", "6c", 0, 0, 0.2438]], "relaxed_in": "r²SCAN", "starting_structure": "a guess, made by putting other elements into another crystal's structure, with its cell estimated from like compounds, by learned potentials and a fit to DFT's volumes"}, "values": {"band_gap_eV": 0.0}, "ground_state": {"method": "r²SCAN", "program": "dft", "energy_above_hull_meV_per_atom": 44, "band_gap_eV": 0.0, "band_gap_with_spin_orbit_eV": 0.0, "magnetic_order": "ferromagnetic"}, "notes_on_the_results": {"notes": ["It isn't counted as a half-metal in HSE06: the minority spin has a gap of 1.19 eV, but the Fermi level lies at or beyond its upper edge.", "The remaining notes are on the crystal's structure and ground state.", "Spin–orbit coupling takes the ground state's density of states at the Fermi level from 0.52 to 0.76 per eV per atom. So large a change may come from a sharp peak, and is then unreliable."]}, "run_times": {"this_property": ["HSE06 single point with band energies, 4 runs (4 atoms, 256 k-points, bands at 3 k-points, spin-polarised): 1.8 to 11 min each on 16 vCPUs (Intel Xeon), summing to 21 min.", "PBEsol+U single point, 3 runs (4 atoms, 32 k-points, spin-polarised): 5 to 7 s each on 4 vCPUs (Intel Xeon), summing to 19 s.", "PBEsol+U search for the lowest filling of the orbitals (4 atoms, 32 k-points, spin-polarised, light settings): 12 s on 4 vCPUs (Intel Xeon).", "Together these used 5.8 vCPU-hours."]}}